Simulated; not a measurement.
{"formula": "RbCdScSe3", "space_group": "P2_1/m", "property": "orbital make-up of the electronic states", "method": {"name": "r²SCAN+rVV10, with Löwdin's projections of the states", "program": "our DFT code", "known_error": "In our tests on 61 crystals, our DFT code and VASP agreed within 0.05 eV on a centre and 1 point on a share nine times in ten, but another choice of orbitals often changes a share by 10 to 60% of itself, and typically moves a centre by 0.1 eV, or by 0.3 for an early metal's d and 0.7 for a metal's p."}, "notes": ["Our DFT code projects the states on free atoms' orbitals, made orthogonal by Löwdin's method, and our own script averages over energy, so counts and shares are approximate.", "A shell's centre is the mean energy of the middle 80% of its filled states, over all its element's atoms, and its marks are the means around their 10% and 90% points. Its count includes its share of the bonds, so a formally empty shell has one too.", "In our tests against measurement (in arXiv:1505.05245 and arXiv:2007.11150), r²SCAN put the d states of Zn and Cd 1.6 to 3.2 eV too high.", "Energies are from the valence-band top, and states are counted down to −17 eV. A shell may have gaps between its marks, so its centre is a mean and needn't be a level. Weight in a distant band can pull a mark far out, and the centre too.", "The shares of the highest filled and the lowest empty state are means over any states that are degenerate with them. Those within 0.3 eV can differ, since a flatter band nearby can outweigh that state.", "The rest of the states lies in shells that aren't named, such as most elements' outer s, or in no orbital, as between the atoms. Most metals' empty p shells aren't projected on, so their neighbours' counts and shares take in part of that weight.", "The d shell of Sc is wide enough to take in part of the neighbours' states, so its weight in the filled states can be too high.", "These states are calculated without spin–orbit coupling, which would split Rb 4p and Se 4p.", "The remaining notes are on the crystal's structure and ground state.", "The gap in r²SCAN+rVV10 is typically 20 to 30% too narrow, by our tests."], "structure": {"cell": {"a": 8.803, "b": 4.087, "c": 10.075, "beta": 109.71}, "sites": [["Rb", "2e", 0.2262, 0.25, 0.2503], ["Cd", "2e", 0.0833, 0.25, 0.6152], ["Sc", "2e", 0.6685, 0.25, 0.1261], ["Se", "2e", 0.12, 0.25, 0.8791], ["Se", "2e", 0.5268, 0.25, 0.8523], ["Se", "2e", 0.7613, 0.25, 0.4463]], "relaxed_in": "r²SCAN+rVV10", "starting_structure": "a calculated one from the Alexandria database"}, "values": {"filled_shells": {"Rb 4p": {"electrons_per_atom": 6.0, "centre_eV": -10.62, "lower_mark_eV": -10.8, "upper_mark_eV": -10.5}, "Cd 4d": {"electrons_per_atom": 10.0, "centre_eV": -8.33, "lower_mark_eV": -8.7, "upper_mark_eV": -8.1}, "Sc 3d": {"electrons_per_atom": 1.6, "centre_eV": null, "lower_mark_eV": null, "upper_mark_eV": -1.0}, "Se 4p": {"electrons_per_atom": 5.0, "centre_eV": -1.85, "lower_mark_eV": -3.7, "upper_mark_eV": -0.7}}, "shares_within_0.3_eV_of_the_valence_band_top_percent": {"Se 4p": 93, "Sc 3d": 3, "Cd 4d": 1, "the rest": 2}, "shares_within_0.3_eV_of_the_conduction_band_bottom_percent": {"Sc 3d": 81, "Se 4p": 8, "the rest": 12}, "shares_of_the_highest_filled_state_percent": {"Se 4p": 96, "Sc 3d": 1, "Cd 4d": 1, "the rest": 2}, "shares_of_the_lowest_empty_state_percent": {"Sc 3d": 80, "Se 4p": 6, "the rest": 14}}, "ground_state": {"method": "r²SCAN+rVV10", "program": "our DFT code", "energy_above_hull_meV_per_atom": 41, "magnetic_order": "none"}, "notes_on_the_results": {"notes": ["Part of Sc 3d lies far down, among the s bands, which pull its lower mark down to −7.8 eV, and can pull its centre too, which comes out at −2.02 eV, so neither is given as a value.", "The highest energy at which Rb 4p holds most of the states is −10.45 eV, and the next band begins 1.70 eV above that."]}, "run_times": {"this_property": ["Our DFT code, r²SCAN+rVV10 single point with density of states (12 atoms, 54 k-points, 588-point k-mesh for the density of states): 27 s on 16 vCPUs (AMD EPYC)."]}}